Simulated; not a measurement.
{"formula": "MnCmGeO5", "space_group": "P-1", "property": "band gap", "method": {"name": "HSE06, without phonons or spin–orbit coupling, but for the values that name the coupling", "program": "dft", "known_error": "We have no test on such magnets, and in our tests on four magnetic dioxides of actinides HSE06 missed the measured gap by 0.3 eV on average."}, "notes": ["The least direct gap is taken within one spin.", "Excitations within a partly filled d shell can absorb light far below this gap.", "That is with the moments along c, and is only an estimate, since a magnet's band edges may be other states in the two methods.", "Coordinates of k are in the reciprocal axes of the conventional cell.", "The remaining notes are on the crystal's structure and ground state.", "Nearly all the compounds of Cm from which the hull is built are copies of like elements' compounds, so a missing competing phase is likelier than usual.", "r²SCAN+U can choose the wrong magnetic order, or give one to a crystal that really has none."], "caution": "The crystal's structure or ground state is in some doubt; see the notes after the results.", "structure": {"cell": {"a": 5.615, "b": 5.745, "c": 6.942, "alpha": 106.67, "beta": 98.96, "gamma": 107.61}, "sites": [["Mn", "1a", 0, 0, 0], ["Mn", "1b", 0, 0, 0.5], ["Cm", "2i", 0.3499, 0.6935, 0.2199], ["Ge", "2i", 0.3061, 0.6608, 0.7343], ["O", "2i", 0.0554, 0.6647, 0.8598], ["O", "2i", 0.0715, 0.9172, 0.2387], ["O", "2i", 0.2755, 0.3468, 0.5823], ["O", "2i", 0.3263, 0.8631, 0.5881], ["O", "2i", 0.4221, 0.2546, 0.0556]], "relaxed_in": "r²SCAN+U (U = 1.7 eV on Mn)", "starting_structure": "a guess, made by putting other elements into another crystal's structure, with its cell estimated from like compounds, by learned potentials and a fit to DFT's volumes"}, "values": {"band_gap_eV": 2.94, "gap_type": "indirect", "valence_top_at": "zone-boundary point k = (0.5, 0, 0)", "conduction_bottom_at": "Γ", "least_direct_gap_eV": 3.04, "least_direct_gap_at": "Γ", "band_gap_with_spin_orbit_eV": 2.83, "sizes_of_the_largest_moments_within_atomic_spheres_μB": {"Cm": 6.4, "Mn": 3.3}}, "ground_state": {"method": "r²SCAN+U", "program": "dft", "energy_above_hull_meV_per_atom": 0, "band_gap_eV": 1.48, "band_gap_with_spin_orbit_eV": 1.37, "magnetic_order": "ferrimagnetic", "kind_of_order_is_decided_in_this_method": false}, "notes_on_the_results": {"notes": ["Both edges belong to the minority spin.", "The gap with spin–orbit coupling is HSE06's, less the 0.11 eV that the coupling takes from the gap in r²SCAN+U on this structure.", "The remaining notes are on the crystal's structure and ground state.", "The magnetic order is undecided, since the lowest states are too close to rank with confidence.", "The gap depends on the order: in r²SCAN+U and on the same k-points, another state, with opposed spins and no net moment, has a gap that is 0.16 eV wider."]}, "run_times": {"this_property": ["HSE06 single point with band energies (16 atoms, 45 k-points, bands at 8 k-points, spin-polarised): 6.5 min on 16 vCPUs (Intel Xeon)."]}}